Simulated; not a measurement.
{"material": "PdIn on F-terminated diamond(110)", "family": "contacts to diamond", "design": {"semiconductor": "diamond", "face": "(110)", "contact": "PdIn", "termination": "F"}, "name": "PdIn on F-terminated diamond(110)", "semiconductor": "diamond", "semiconductor_face": "(110)", "contact": "PdIn", "contact_structure": "CsCl type", "contact_space_group": "Pm-3m", "spin": "none, so any magnetic order is left out", "terminating_element": "F", "segregated_element": null, "method": "Periodic cells of alternating semiconductor and contact, each with two interfaces and its own orientation of the contact, which takes the strain. The learned potential PET-MAD chose each cell's endings and arrangement. Our DFT code then relaxed all but the semiconductor's middle in r²SCAN (PAW, 480 eV). A barrier joins r²SCAN's Fermi level to the bulk's HSE06 band edges through the electrostatic potential in that middle, with spin–orbit coupling in the valence edge. It and the interface energy are means of the cell's two interfaces. The interface energy is against the bulk semiconductor and the strained contact, whose strain energy is the learned potential's, at the chemical potentials given, which are in the middle of any range that is left free, and against the pure element for any added atoms. That with no reservoir has each cell at the potentials that favour it least, of those that the two crystals allow. A relaxation has settled once its forces are under 0.12 eV/Å and the next step promises under 0.03 eV, or once they are under 0.35 eV/Å and two steps have gained under 0.03 eV.", "check_against_measurements": {"summary": "This method failed its comparison with measurements on such contacts. Against published hole barriers of 38 contacts on bare or terminated diamond, it was 0.62 eV off (root mean square), and 0.31 eV too high on average. The difference between two contacts or terminations was 0.66 eV off, which ties with the 0.67 eV of predicting none. Compounds and interface energies are unchecked. That comparison came before terminated faces were made to keep their order, and a rerun of most of those cases was no better. The calculated gap is 5.30 eV, against a measured 5.47 (as quoted by Baumann and Nemanich, Journal of Applied Physics 83, 2072, 1998). So these values are this method's, and aren't known to be a real contact's.", "properties": {}}, "notes": ["the interface energy includes the added atoms' binding, against their own gas or crystal, so it can be negative", "every interface is clean and at 0 K; the search lets the outer 3 to 4 Å of each crystal mix, which for a reactive metal can take up most or all of the contact, as that may be only 11 Å thick", "the search is short and can miss the lowest arrangement, and the barriers have no image lowering or band bending", "the k-mesh is shifted to leave out the zone's centre, so states at a band's very edge aren't sampled; a negative barrier means that the Fermi level lies in the band, and its size is rough", "VASP supplied the band edges' small steps from the k-mesh to the true extrema, and the spin–orbit shift", "each face has one terminating atom for each of its outer atoms, and the search favoured arrangements that keep that layer on it under the contact"], "caution": "Some of these results are doubtful; see the notes after them.", "electron_barrier_eV": 0.73, "hole_barrier_eV": 4.57, "hse06_band_gap_eV": 5.3, "interface_energy_J_per_m2": -3.87, "interface_energy_with_no_reservoir_J_per_m2": -3.7, "values_are": "means over the cells", "cells_without_a_result": 0, "barrier_standard_error_eV": 0.16, "barrier_standard_error_is": "from the 0.23 eV by which such a contact's cells usually scatter", "chemical_potentials_against_the_elements_eV": {"C": 0.0, "Pd": -0.57, "In": -0.57}, "cells": [{"contact_face": "(100)", "contact_strains_percent": [3.4, -2.5], "area_angstrom2": 53.8, "formula": "C144F24In24Pd20", "electron_barrier_eV": 0.6, "hole_barrier_eV": 4.7, "interface_energy_J_per_m2": -3.54, "rough_electron_barriers_at_the_semiconductors_upper_and_lower_faces_from_the_field_in_its_middle_eV": [0.54, 0.66], "k_mesh": [4, 4, 1], "largest_force_eV_per_angstrom": 0.181, "relaxation_settled": false, "thickest_mixed_layer_angstrom": 0.0, "contact_atoms": 44, "contact_atoms_over_3.6_angstrom_from_the_semiconductors": 44, "structure_from_the_learned_potential": {"lattice_angstrom": [[0.0, 7.121, 0.0], [-7.553, 0.0, 0.0], [-3.304, -2.275, 34.179]], "species": ["In", "In", "In", "In", "In", "Pd", "Pd", "Pd", "Pd", "Pd", "In", "In", "In", "In", "In", "F", "F", "F", "F", "F", "F", "F", "F", "F", "F", "F", "F", "C", "C", "C", "C", "C", "C", "C", "C", "C", "C", "C", "C", "C", "C", "C", "C", "C", "C", "C", "C", "C", "C", "C", "C", "C", "C", "C", "C", "C", "C", "C", "C", "C", "C", "C", "C", "C", "C", "C", "C", "C", "C", "C", "C", "C", "C", "C", "C", "C", "C", "C", "C", "C", "C", "C", "C", "C", "C", "C", "C", "C", "C", "C", "C", "C", "C", "C", "C", "C", "C", "C", "C", "C", "C", "C", "C", "C", "C", "C", "C", "C", "C", "C", "C", "C", "C", "C", "C", "C", "C", "C", "C", "C", "C", "C", "C", "C", "C", "C", "C", "C", "C", "C", "C", "C", "C", "C", "C", "C", "C", "C", "C", "C", "C", "C", "C", "C", "C", "C", "C", "C", "C", "C", "C", "C", "C", "C", "C", "C", "C", "C", "C", "C", "C", "C", "C", "C", "C", "C", "C", "C", "C", "C", "C", "F", "F", "F", "F", "F", "F", "F", "F", "F", "F", "F", "F", "In", "In", "In", "In", "Pd", "Pd", "Pd", "Pd", "Pd", "In", "In", "In", "In", "In", "Pd", "Pd", "Pd", "Pd", "Pd", "In", "In", "In", "In", "In", "Pd", "Pd", "Pd", "Pd", "Pd"], "cartesian_positions_angstrom": [[-1.132, 0.953, -13.929], [-7.125, 5.244, -13.935], [-2.688, 3.753, -13.9], [-5.689, 2.33, -13.929], [-4.18, 6.588, -13.901], [-1.789, 5.92, -12.291], [-0.293, 3.131, -12.282], [-3.628, 1.61, -12.164], [-6.353, 0.175, -12.051], [-5.026, 4.432, -12.097], [-2.627, 3.745, -10.744], [-1.211, 1.011, -10.753], [-4.05, 6.514, -10.614], [-7.25, 5.23, -10.562], [-5.758, 2.33, -10.528], [-2.522, 6.695, -8.139], [-5.02, 3.142, -8.133], [-7.554, 3.144, -8.134], [-5.037, 6.711, -8.114], [-7.544, 6.703, -8.126], [-2.513, 3.152, -8.123], [-1.252, 4.861, -8.127], [-3.77, 1.298, -8.124], [-6.289, 1.292, -8.129], [-1.269, 1.282, -8.115], [-3.786, 4.85, -8.111], [-6.273, 4.849, -8.11], [-2.517, 6.199, -6.857], [-7.555, 2.641, -6.858], [-3.775, 5.373, -6.845], [-1.257, 5.37, -6.858], [-3.773, 1.812, -6.856], [-5.032, 2.638, -6.855], [-0.002, 6.198, -6.855], [-5.034, 6.198, -6.843], [-2.518, 2.641, -6.853], [-6.294, 1.814, -6.857], [-1.262, 1.816, -6.853], [-6.293, 5.378, -6.842], [-2.515, 0.018, -5.661], [-1.262, 4.434, -5.658], [-5.035, 3.578, -5.659], [-0.002, 3.576, -5.66], [-5.032, 0.022, -5.654], [0.0, 0.016, -5.661], [-3.776, 4.436, -5.651], [-6.295, 0.876, -5.663], [-2.516, 3.576, -5.661], [-3.774, 0.877, -5.661], [-6.298, 4.434, -5.658], [-1.259, 0.877, -5.665], [-3.776, 5.344, -4.395], [-7.553, 2.67, -4.399], [-2.516, 6.228, -4.4], [-3.777, 1.781, -4.4], [-5.033, 6.23, -4.398], [-5.032, 2.669, -4.403], [-1.259, 5.342, -4.4], [-6.295, 1.784, -4.403], [-7.556, 6.229, -4.406], [-6.297, 5.349, -4.401], [-1.257, 1.783, -4.402], [-2.517, 2.665, -4.402], [0.0, 0.0, -3.147], [-1.259, 4.451, -3.147], [0.0, 3.561, -3.147], [-1.259, 0.89, -3.147], [-5.036, 0.0, -3.147], [-6.294, 4.451, -3.147], [-5.036, 3.561, -3.147], [-6.294, 0.89, -3.147], [-2.518, 0.0, -3.147], [-3.777, 4.451, -3.147], [-2.518, 3.561, -3.147], [-3.777, 0.89, -3.147], [-6.294, 1.78, -1.888], [0.0, 6.231, -1.888], [-6.294, 5.341, -1.888], [0.0, 2.67, -1.888], [-3.777, 1.78, -1.888], [-5.036, 6.231, -1.888], [-3.777, 5.341, -1.888], [-5.036, 2.67, -1.888], [-1.259, 1.78, -1.888], [-2.518, 6.231, -1.888], [-1.259, 5.341, -1.888], [-2.518, 2.67, -1.888], [-5.036, 3.561, -0.629], [-6.294, 0.89, -0.629], [-5.036, 0.0, -0.629], [-6.294, 4.451, -0.629], [-2.518, 3.561, -0.629], [-3.777, 0.89, -0.629], [-2.518, 0.0, -0.629], [-3.777, 4.451, -0.629], [0.0, 3.561, -0.629], [-1.259, 0.89, -0.629], [0.0, 0.0, -0.629], [-1.259, 4.451, -0.629], [-3.777, 5.341, 0.629], [-5.036, 2.67, 0.629], [-3.777, 1.78, 0.629], [-5.036, 6.231, 0.629], [-1.259, 5.341, 0.629], [-2.518, 2.67, 0.629], [-1.259, 1.78, 0.629], [-2.518, 6.231, 0.629], [-6.294, 5.341, 0.629], [-7.553, 2.67, 0.629], [-6.294, 1.78, 0.629], [-7.553, 6.231, 0.629], [-2.518, 0.0, 1.888], [-3.777, 4.451, 1.888], [-2.518, 3.561, 1.888], [-3.777, 0.89, 1.888], [0.0, 0.0, 1.888], [-1.259, 4.451, 1.888], [0.0, 3.561, 1.888], [-1.259, 0.89, 1.888], [-5.036, 0.0, 1.888], [-6.294, 4.451, 1.888], [-5.036, 3.561, 1.888], [-6.294, 0.89, 1.888], [-1.259, 1.78, 3.147], [-2.518, 6.231, 3.147], [-1.259, 5.341, 3.147], [-2.518, 2.67, 3.147], [-6.294, 1.78, 3.147], [-7.553, 6.231, 3.147], [-6.294, 5.341, 3.147], [-7.553, 2.67, 3.147], [-3.777, 1.78, 3.147], [-5.036, 6.231, 3.147], [-3.777, 5.341, 3.147], [-5.036, 2.67, 3.147], [-2.516, 3.561, 4.401], [-2.518, 0.002, 4.407], [-5.04, 3.562, 4.401], [-6.293, 0.888, 4.393], [-3.779, 4.444, 4.402], [-1.255, 4.447, 4.397], [-1.259, 0.883, 4.396], [0.006, 0.005, 4.396], [-5.037, 0.007, 4.399], [-3.777, 0.888, 4.402], [-6.292, 4.449, 4.394], [0.003, 3.563, 4.398], [-2.519, 2.654, 5.67], [-0.005, 6.216, 5.646], [-3.783, 1.796, 5.663], [-1.263, 5.354, 5.655], [-2.521, 6.215, 5.668], [-5.039, 2.656, 5.663], [-3.784, 5.358, 5.662], [-6.298, 1.796, 5.651], [0.0, 2.656, 5.657], [-1.257, 1.796, 5.659], [-6.302, 5.359, 5.653], [-5.038, 6.216, 5.652], [-2.523, 3.599, 6.856], [-1.263, 4.43, 6.853], [-6.294, 0.847, 6.829], [-3.777, 0.859, 6.857], [-5.04, 3.592, 6.856], [-2.518, 0.035, 6.862], [-0.004, 0.026, 6.839], [-3.779, 4.43, 6.866], [-6.296, 4.424, 6.854], [-1.258, 0.851, 6.851], [-0.006, 3.596, 6.856], [-5.036, 0.025, 6.857], [-6.309, 1.399, 8.096], [-1.271, 4.937, 8.125], [-1.239, 1.374, 8.12], [-2.503, 3.078, 8.127], [-3.786, 4.929, 8.134], [-3.782, 1.374, 8.126], [-6.283, 4.934, 8.125], [-2.53, 6.644, 8.134], [0.014, 6.639, 8.115], [-5.044, 6.65, 8.128], [-5.036, 3.09, 8.124], [-0.011, 3.094, 8.136], [-7.359, 4.384, 10.468], [-1.546, 7.178, 10.482], [-5.842, 1.283, 10.556], [-3.041, 3.15, 10.57], [-0.658, 2.221, 11.878], [-5.293, 3.571, 12.059], [-3.612, 0.865, 12.072], [-2.066, 5.09, 12.13], [-6.834, 6.474, 12.112], [-4.452, 5.772, 13.502], [-7.473, 4.312, 13.762], [-1.423, 7.253, 13.769], [-5.979, 1.492, 13.742], [-2.917, 2.939, 13.752], [-6.634, 6.474, 15.331], [-5.177, 3.682, 15.303], [-3.737, 0.737, 15.302], [-2.248, 5.081, 15.335], [-0.644, 2.223, 15.447], [-5.928, 1.511, 16.998], [-4.455, 5.77, 16.991], [-2.964, 2.906, 16.971], [-1.429, 7.187, 16.972], [-7.448, 4.375, 16.99], [-6.724, 6.482, 18.644], [-5.198, 3.632, 18.688], [-3.689, 0.806, 18.654], [-2.167, 5.057, 18.555], [-0.656, 2.206, 18.574]]}, "structure_relaxed_in_r2scan": {"lattice_angstrom": [[0.0, 7.121, 0.0], [-7.553, 0.0, 0.0], [-3.305, -2.252, 35.877]], "species": ["In", "In", "In", "In", "In", "Pd", "Pd", "Pd", "Pd", "Pd", "In", "In", "In", "In", "In", "F", "F", "F", "F", "F", "F", "F", "F", "F", "F", "F", "F", "C", "C", "C", "C", "C", "C", "C", "C", "C", "C", "C", "C", "C", "C", "C", "C", "C", "C", "C", "C", "C", "C", "C", "C", "C", "C", "C", "C", "C", "C", "C", "C", "C", "C", "C", "C", "C", "C", "C", "C", "C", "C", "C", "C", "C", "C", "C", "C", "C", "C", "C", "C", "C", "C", "C", "C", "C", "C", "C", "C", "C", "C", "C", "C", "C", "C", "C", "C", "C", "C", "C", "C", "C", "C", "C", "C", "C", "C", "C", "C", "C", "C", "C", "C", "C", "C", "C", "C", "C", "C", "C", "C", "C", "C", "C", "C", "C", "C", "C", "C", "C", "C", "C", "C", "C", "C", "C", "C", "C", "C", "C", "C", "C", "C", "C", "C", "C", "C", "C", "C", "C", "C", "C", "C", "C", "C", "C", "C", "C", "C", "C", "C", "C", "C", "C", "C", "C", "C", "C", "C", "C", "C", "C", "C", "F", "F", "F", "F", "F", "F", "F", "F", "F", "F", "F", "F", "In", "In", "In", "In", "Pd", "Pd", "Pd", "Pd", "Pd", "In", "In", "In", "In", "In", "Pd", "Pd", "Pd", "Pd", "Pd", "In", "In", "In", "In", "In", "Pd", "Pd", "Pd", "Pd", "Pd"], "cartesian_positions_angstrom": [[-1.144, 0.9, -14.898], [-7.09, 5.292, -14.89], [-2.693, 3.711, -14.844], [-5.679, 2.221, -14.834], [-4.107, 6.668, -14.792], [-1.739, 5.886, -13.278], [-0.4, 3.099, -13.521], [-3.574, 1.648, -12.872], [-6.342, 0.147, -12.809], [-4.928, 4.435, -13.449], [-2.595, 3.814, -11.603], [-1.144, 1.022, -11.746], [-4.054, 6.397, -11.597], [-7.174, 5.034, -11.59], [-5.809, 2.498, -11.564], [-2.518, 6.702, -8.11], [-5.037, 3.146, -8.109], [-7.556, 3.149, -8.11], [-5.037, 6.702, -8.11], [-7.554, 6.71, -8.112], [-2.518, 3.144, -8.112], [-1.254, 4.859, -8.104], [-3.769, 1.298, -8.107], [-6.293, 1.299, -8.104], [-1.26, 1.292, -8.103], [-3.777, 4.861, -8.106], [-6.294, 4.851, -8.102], [-2.517, 6.202, -6.863], [-7.554, 2.644, -6.865], [-3.776, 5.369, -6.863], [-1.258, 5.368, -6.861], [-3.776, 1.807, -6.864], [-5.035, 2.643, -6.864], [0.001, 6.203, -6.866], [-5.037, 6.202, -6.863], [-2.517, 2.642, -6.864], [-6.295, 1.809, -6.863], [-1.258, 1.806, -6.862], [-6.295, 5.365, -6.861], [-2.518, 0.011, -5.665], [-1.259, 4.439, -5.664], [-5.034, 3.572, -5.665], [-0.001, 3.573, -5.665], [-5.036, 0.012, -5.666], [0.001, 0.012, -5.667], [-3.776, 4.44, -5.664], [-6.294, 0.88, -5.665], [-2.518, 3.574, -5.666], [-3.776, 0.877, -5.666], [-6.294, 4.436, -5.663], [-1.259, 0.876, -5.665], [-3.776, 5.341, -4.404], [-7.553, 2.67, -4.406], [-2.518, 6.231, -4.405], [-3.777, 1.78, -4.407], [-5.035, 6.231, -4.406], [-5.036, 2.671, -4.406], [-1.259, 5.341, -4.405], [-6.294, 1.78, -4.405], [-7.554, 6.231, -4.406], [-6.294, 5.34, -4.406], [-1.258, 1.779, -4.406], [-2.517, 2.67, -4.407], [0.0, 0.0, -3.147], [-1.259, 4.451, -3.147], [0.0, 3.561, -3.147], [-1.259, 0.89, -3.147], [-5.036, 0.0, -3.147], [-6.294, 4.451, -3.147], [-5.036, 3.561, -3.147], [-6.294, 0.89, -3.147], [-2.518, 0.0, -3.147], [-3.777, 4.451, -3.147], [-2.518, 3.561, -3.147], [-3.777, 0.89, -3.147], [-6.294, 1.78, -1.888], [0.0, 6.231, -1.888], [-6.294, 5.341, -1.888], [0.0, 2.67, -1.888], [-3.777, 1.78, -1.888], [-5.036, 6.231, -1.888], [-3.777, 5.341, -1.888], [-5.036, 2.67, -1.888], [-1.259, 1.78, -1.888], [-2.518, 6.231, -1.888], [-1.259, 5.341, -1.888], [-2.518, 2.67, -1.888], [-5.036, 3.561, -0.629], [-6.294, 0.89, -0.629], [-5.036, 0.0, -0.629], [-6.294, 4.451, -0.629], [-2.518, 3.561, -0.629], [-3.777, 0.89, -0.629], [-2.518, 0.0, -0.629], [-3.777, 4.451, -0.629], [0.0, 3.561, -0.629], [-1.259, 0.89, -0.629], [0.0, 0.0, -0.629], [-1.259, 4.451, -0.629], [-3.777, 5.341, 0.629], [-5.036, 2.67, 0.629], [-3.777, 1.78, 0.629], [-5.036, 6.231, 0.629], [-1.259, 5.341, 0.629], [-2.518, 2.67, 0.629], [-1.259, 1.78, 0.629], [-2.518, 6.231, 0.629], [-6.294, 5.341, 0.629], [-7.553, 2.67, 0.629], [-6.294, 1.78, 0.629], [-7.553, 6.231, 0.629], [-2.518, 0.0, 1.888], [-3.777, 4.451, 1.888], [-2.518, 3.561, 1.888], [-3.777, 0.89, 1.888], [0.0, 0.0, 1.888], [-1.259, 4.451, 1.888], [0.0, 3.561, 1.888], [-1.259, 0.89, 1.888], [-5.036, 0.0, 1.888], [-6.294, 4.451, 1.888], [-5.036, 3.561, 1.888], [-6.294, 0.89, 1.888], [-1.259, 1.78, 3.147], [-2.518, 6.231, 3.147], [-1.259, 5.341, 3.147], [-2.518, 2.67, 3.147], [-6.294, 1.78, 3.147], [-7.553, 6.231, 3.147], [-6.294, 5.341, 3.147], [-7.553, 2.67, 3.147], [-3.777, 1.78, 3.147], [-5.036, 6.231, 3.147], [-3.777, 5.341, 3.147], [-5.036, 2.67, 3.147], [-2.518, 3.561, 4.406], [-2.518, -0.001, 4.406], [-5.036, 3.56, 4.405], [-6.294, 0.891, 4.406], [-3.776, 4.451, 4.405], [-1.26, 4.451, 4.405], [-1.26, 0.89, 4.405], [0.0, -0.0, 4.406], [-5.036, 0.001, 4.405], [-3.776, 0.89, 4.405], [-6.294, 4.451, 4.406], [-0.0, 3.561, 4.406], [-2.518, 2.658, 5.664], [-0.002, 6.217, 5.665], [-3.777, 1.793, 5.664], [-1.259, 5.351, 5.664], [-2.517, 6.218, 5.665], [-5.035, 2.659, 5.665], [-3.777, 5.352, 5.665], [-6.294, 1.793, 5.665], [-0.0, 2.658, 5.665], [-1.259, 1.792, 5.664], [-6.295, 5.354, 5.664], [-5.035, 6.219, 5.665], [-2.517, 3.588, 6.863], [-1.258, 4.423, 6.862], [-6.296, 0.863, 6.863], [-3.777, 0.863, 6.862], [-5.035, 3.589, 6.863], [-2.519, 0.026, 6.864], [-0.001, 0.027, 6.862], [-3.776, 4.424, 6.864], [-6.293, 4.425, 6.863], [-1.26, 0.862, 6.86], [0.001, 3.589, 6.863], [-5.037, 0.028, 6.864], [-6.299, 1.371, 8.108], [-1.26, 4.925, 8.108], [-1.26, 1.369, 8.105], [-2.516, 3.089, 8.112], [-3.778, 4.925, 8.109], [-3.776, 1.373, 8.105], [-6.287, 4.93, 8.107], [-2.519, 6.643, 8.11], [-0.003, 6.643, 8.107], [-5.039, 6.647, 8.108], [-5.034, 3.087, 8.109], [0.002, 3.087, 8.111], [-7.421, 4.461, 11.324], [-1.462, 7.099, 11.333], [-5.906, 1.471, 11.333], [-2.972, 2.971, 11.338], [-0.666, 2.222, 12.661], [-5.188, 3.674, 12.842], [-3.693, 0.763, 12.86], [-2.194, 5.036, 12.986], [-6.673, 6.524, 12.978], [-4.436, 5.775, 14.43], [-7.48, 4.321, 14.518], [-1.389, 7.246, 14.519], [-5.95, 1.555, 14.536], [-2.921, 2.877, 14.539], [-6.663, 6.502, 16.113], [-5.201, 3.681, 16.12], [-3.673, 0.747, 16.134], [-2.209, 5.058, 16.106], [-0.647, 2.227, 16.227], [-5.932, 1.51, 17.745], [-4.444, 5.771, 17.76], [-2.93, 2.924, 17.728], [-1.425, 7.21, 17.724], [-7.424, 4.361, 17.737], [-6.751, 6.486, 19.325], [-5.164, 3.616, 19.383], [-3.699, 0.817, 19.337], [-2.122, 5.077, 19.269], [-0.634, 2.22, 19.358]]}}, {"contact_face": "(110)", "contact_strains_percent": [-5.6, -5.6], "area_angstrom2": 26.9, "formula": "C96F12In12Pd12", "electron_barrier_eV": 0.85, "hole_barrier_eV": 4.44, "interface_energy_J_per_m2": -4.21, "k_mesh": [6, 4, 1], "largest_force_eV_per_angstrom": 0.332, "relaxation_settled": false, "thickest_mixed_layer_angstrom": 0.0, "contact_atoms": 24, "contact_atoms_over_3.6_angstrom_from_the_semiconductors": 24, "structure_from_the_learned_potential": {"lattice_angstrom": [[2.518, 3.561, 0.0], [-5.035, 3.561, 0.0], [1.22, -1.933, 39.881]], "species": ["In", "In", "Pd", "Pd", "Pd", "Pd", "In", "In", "F", "F", "F", "F", "F", "F", "C", "C", "C", "C", "C", "C", "C", "C", "C", "C", "C", "C", "C", "C", "C", "C", "C", "C", "C", "C", "C", "C", "C", "C", "C", "C", "C", "C", "C", "C", "C", "C", "C", "C", "C", "C", "C", "C", "C", "C", "C", "C", "C", "C", "C", "C", "C", "C", "C", "C", "C", "C", "C", "C", "C", "C", "C", "C", "C", "C", "C", "C", "C", "C", "C", "C", "C", "C", "C", "C", "C", "C", "C", "C", "C", "C", "C", "C", "C", "C", "C", "C", "C", "C", "C", "C", "C", "C", "C", "C", "C", "C", "C", "C", "C", "C", "F", "F", "F", "F", "F", "F", "In", "In", "Pd", "Pd", "Pd", "Pd", "In", "In", "Pd", "Pd", "In", "In", "Pd", "Pd", "In", "In"], "cartesian_positions_angstrom": [[1.651, 3.634, -16.336], [-0.87, 5.417, -16.332], [-0.868, 2.746, -15.96], [-3.386, 4.528, -15.947], [0.396, 4.516, -13.978], [-2.137, 6.31, -13.963], [-2.13, 3.626, -13.388], [0.386, 1.856, -13.317], [-2.527, 6.71, -10.639], [0.002, 3.152, -10.632], [-3.778, 4.852, -10.631], [-1.25, 4.866, -10.632], [-1.265, 1.303, -10.628], [-2.512, 3.154, -10.629], [-2.52, 6.206, -9.379], [-1.259, 1.811, -9.367], [-1.259, 5.375, -9.375], [1.259, 1.81, -9.369], [0.001, 2.642, -9.369], [-2.516, 2.645, -9.367], [-3.776, 4.439, -8.174], [0.001, 0.017, -8.179], [0.001, 3.576, -8.175], [1.259, 4.436, -8.174], [-1.256, 4.442, -8.176], [-2.515, 3.581, -8.172], [-2.516, 6.232, -6.918], [-1.261, 1.782, -6.916], [-3.775, 5.342, -6.915], [-2.518, 2.671, -6.917], [0.0, 2.67, -6.916], [-1.256, 5.344, -6.913], [-3.775, 4.45, -5.659], [2.519, 3.56, -5.656], [0.0, 3.56, -5.658], [1.26, 4.449, -5.66], [-2.515, 3.562, -5.662], [-1.256, 4.451, -5.658], [-1.257, 1.78, -4.401], [-2.518, 6.228, -4.4], [1.258, 1.78, -4.401], [0.0, 2.67, -4.401], [-1.258, 5.344, -4.401], [-2.515, 2.671, -4.405], [-2.518, 3.561, -3.147], [-1.259, 4.451, -3.147], [-2.518, 7.121, -3.147], [-3.777, 4.451, -3.147], [0.0, 3.561, -3.147], [-1.259, 0.89, -3.147], [-1.259, 5.341, -1.888], [-2.518, 2.67, -1.888], [-3.777, 5.341, -1.888], [-2.518, 6.231, -1.888], [-1.259, 1.78, -1.888], [0.0, 2.67, -1.888], [-2.518, 3.561, -0.629], [-1.259, 4.451, -0.629], [-2.518, 7.121, -0.629], [-3.777, 4.451, -0.629], [0.0, 3.561, -0.629], [1.259, 4.451, -0.629], [-1.259, 5.341, 0.629], [-2.518, 2.67, 0.629], [-3.777, 5.341, 0.629], [-2.518, 6.231, 0.629], [-1.259, 1.78, 0.629], [0.0, 2.67, 0.629], [-2.518, 3.561, 1.888], [-1.259, 4.451, 1.888], [-2.518, 7.121, 1.888], [-3.777, 4.451, 1.888], [0.0, 3.561, 1.888], [1.259, 4.451, 1.888], [-1.259, 5.341, 3.147], [-2.518, 2.67, 3.147], [-3.777, 5.341, 3.147], [-2.518, 6.231, 3.147], [-1.259, 1.78, 3.147], [0.0, 2.67, 3.147], [-0.002, -0.001, 4.402], [-1.261, 4.449, 4.403], [-3.779, 4.449, 4.4], [1.258, 4.451, 4.404], [-2.52, 3.561, 4.403], [-0.0, 3.562, 4.403], [-2.52, 6.23, 5.659], [-1.263, 5.34, 5.659], [-3.781, 5.34, 5.659], [-0.003, 2.672, 5.662], [-1.263, 1.785, 5.659], [-2.524, 2.67, 5.66], [-5.042, 3.563, 6.916], [-3.781, 4.449, 6.918], [-0.003, 3.565, 6.916], [-1.26, 4.452, 6.916], [-1.264, 0.893, 6.916], [-2.52, 3.564, 6.917], [-1.264, 1.799, 8.175], [-3.782, 5.357, 8.176], [-2.523, 6.219, 8.175], [-0.004, 2.66, 8.178], [-1.264, 5.358, 8.174], [-2.523, 2.657, 8.176], [-3.781, 4.422, 9.37], [-1.262, 4.427, 9.368], [-0.006, 0.032, 9.37], [1.256, 4.43, 9.374], [-0.002, 3.598, 9.368], [-2.52, 3.593, 9.372], [-1.271, 1.376, 10.634], [-1.25, 4.944, 10.63], [-3.785, 4.931, 10.63], [-2.528, 6.642, 10.63], [-0.006, 3.074, 10.63], [-2.518, 3.094, 10.637], [0.348, 3.487, 13.295], [-2.171, 5.259, 13.397], [0.337, 0.821, 13.964], [-2.161, 2.586, 13.971], [-0.915, 4.372, 15.952], [1.601, 2.595, 15.948], [-0.915, 1.702, 16.332], [-3.434, 3.484, 16.329], [-2.169, 2.594, 18.933], [0.35, 0.813, 18.935], [0.349, 3.483, 18.521], [-2.17, 5.263, 18.518], [-0.91, 4.373, 20.942], [1.607, 2.593, 20.944], [-0.912, 1.703, 21.36], [-3.428, 3.483, 21.357]]}, "structure_relaxed_in_r2scan": {"lattice_angstrom": [[2.518, 3.561, 0.0], [-5.035, 3.561, 0.0], [1.194, -1.926, 41.118]], "species": ["In", "In", "Pd", "Pd", "Pd", "Pd", "In", "In", "F", "F", "F", "F", "F", "F", "C", "C", "C", "C", "C", "C", "C", "C", "C", "C", "C", "C", "C", "C", "C", "C", "C", "C", "C", "C", "C", "C", "C", "C", "C", "C", "C", "C", "C", "C", "C", "C", "C", "C", "C", "C", "C", "C", "C", "C", "C", "C", "C", "C", "C", "C", "C", "C", "C", "C", "C", "C", "C", "C", "C", "C", "C", "C", "C", "C", "C", "C", "C", "C", "C", "C", "C", "C", "C", "C", "C", "C", "C", "C", "C", "C", "C", "C", "C", "C", "C", "C", "C", "C", "C", "C", "C", "C", "C", "C", "C", "C", "C", "C", "C", "C", "F", "F", "F", "F", "F", "F", "In", "In", "Pd", "Pd", "Pd", "Pd", "In", "In", "Pd", "Pd", "In", "In", "Pd", "Pd", "In", "In"], "cartesian_positions_angstrom": [[1.677, 3.643, -16.957], [-0.84, 5.424, -16.956], [-0.84, 2.753, -16.711], [-3.358, 4.534, -16.712], [0.421, 4.53, -14.579], [-2.103, 6.316, -14.58], [-2.1, 3.642, -14.069], [0.418, 1.863, -14.044], [-2.52, 6.709, -10.62], [0.01, 3.158, -10.618], [-3.778, 4.873, -10.63], [-1.266, 4.873, -10.627], [-1.26, 1.303, -10.625], [-2.515, 3.152, -10.615], [-2.519, 6.204, -9.378], [-1.257, 1.807, -9.38], [-1.26, 5.37, -9.38], [1.258, 1.81, -9.382], [0.0, 2.646, -9.378], [-2.516, 2.641, -9.374], [-3.778, 4.441, -8.182], [0.001, 0.012, -8.179], [-0.001, 3.576, -8.18], [1.26, 4.438, -8.18], [-1.261, 4.439, -8.182], [-2.52, 3.575, -8.18], [-2.518, 6.231, -6.921], [-1.259, 1.782, -6.922], [-3.777, 5.343, -6.922], [-2.519, 2.67, -6.922], [-0.001, 2.671, -6.923], [-1.259, 5.341, -6.922], [-3.777, 4.451, -5.664], [2.517, 3.561, -5.663], [0.0, 3.561, -5.664], [1.259, 4.452, -5.664], [-2.518, 3.56, -5.664], [-1.259, 4.45, -5.664], [-1.259, 1.781, -4.405], [-2.518, 6.231, -4.405], [1.258, 1.78, -4.405], [-0.0, 2.671, -4.406], [-1.259, 5.341, -4.406], [-2.518, 2.671, -4.405], [-2.518, 3.561, -3.147], [-1.259, 4.451, -3.147], [-2.518, 7.121, -3.147], [-3.777, 4.451, -3.147], [0.0, 3.561, -3.147], [-1.259, 0.89, -3.147], [-1.259, 5.341, -1.888], [-2.518, 2.67, -1.888], [-3.777, 5.341, -1.888], [-2.518, 6.231, -1.888], [-1.259, 1.78, -1.888], [0.0, 2.67, -1.888], [-2.518, 3.561, -0.629], [-1.259, 4.451, -0.629], [-2.518, 7.121, -0.629], [-3.777, 4.451, -0.629], [0.0, 3.561, -0.629], [1.259, 4.451, -0.629], [-1.259, 5.341, 0.629], [-2.518, 2.67, 0.629], [-3.777, 5.341, 0.629], [-2.518, 6.231, 0.629], [-1.259, 1.78, 0.629], [0.0, 2.67, 0.629], [-2.518, 3.561, 1.888], [-1.259, 4.451, 1.888], [-2.518, 7.121, 1.888], [-3.777, 4.451, 1.888], [0.0, 3.561, 1.888], [1.259, 4.451, 1.888], [-1.259, 5.341, 3.147], [-2.518, 2.67, 3.147], [-3.777, 5.341, 3.147], [-2.518, 6.231, 3.147], [-1.259, 1.78, 3.147], [0.0, 2.67, 3.147], [0.0, -0.002, 4.406], [-1.258, 4.451, 4.404], [-3.778, 4.452, 4.406], [1.26, 4.451, 4.405], [-2.518, 3.562, 4.404], [0.001, 3.561, 4.404], [-2.518, 6.232, 5.666], [-1.26, 5.34, 5.664], [-3.776, 5.34, 5.666], [0.002, 2.671, 5.662], [-1.257, 1.781, 5.664], [-2.518, 2.669, 5.66], [-5.036, 3.562, 6.924], [-3.776, 4.449, 6.924], [-0.0, 3.562, 6.919], [-1.26, 4.449, 6.922], [-1.259, 0.89, 6.921], [-2.518, 3.557, 6.92], [-1.257, 1.791, 8.181], [-3.775, 5.354, 8.182], [-2.516, 6.217, 8.18], [0.001, 2.658, 8.177], [-1.258, 5.352, 8.18], [-2.517, 2.656, 8.178], [-3.774, 4.423, 9.381], [-1.259, 4.422, 9.38], [0.002, 0.029, 9.373], [1.256, 4.42, 9.38], [-0.002, 3.584, 9.378], [-2.517, 3.585, 9.375], [-1.278, 1.357, 10.627], [-1.258, 4.921, 10.628], [-3.787, 4.927, 10.625], [-2.511, 6.634, 10.611], [0.008, 3.076, 10.619], [-2.506, 3.073, 10.614], [0.35, 3.502, 14.009], [-2.167, 5.282, 14.033], [0.349, 0.833, 14.499], [-2.165, 2.61, 14.5], [-0.907, 4.39, 16.684], [1.611, 2.609, 16.681], [-0.907, 1.719, 16.866], [-3.425, 3.5, 16.869], [-2.164, 2.608, 19.448], [0.353, 0.828, 19.45], [0.353, 3.498, 19.147], [-2.165, 5.279, 19.149], [-0.906, 4.388, 21.566], [1.612, 2.608, 21.567], [-0.906, 1.718, 21.909], [-3.424, 3.498, 21.907]]}}], "notes_on_the_results": {"notes": ["the relaxation of cells 1 and 2 stopped before it had settled, so those values aren't a fully relaxed interface's", "the search could add or remove atoms at the chemical potentials given, as if from a reservoir, and the interface energy includes what that gained; had the two crystals been their only source, with pure elements left over, the same cells would give −3.70 J/m², or less if those elements reacted in turn"]}, "run_times": ["structure search with the learned potential PET-MAD, 2 runs (132 to 212 atoms): 715 to 941 s each on 16 vCPUs (AMD EPYC, Intel Xeon).", "r²SCAN relaxation in our DFT code, 2 runs (132 to 212 atoms): 396 to 807 s each on 16 vCPUs (AMD EPYC, Intel Xeon).", "r²SCAN single point in our DFT code, 2 runs (132 to 212 atoms): 198 to 587 s each on 16 vCPUs (AMD EPYC)."]}